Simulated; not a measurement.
{"formula": "Co3(AsO4)2", "space_group": "P2_1/c", "property": "relaxed structure and formation energy", "method": {"name": "r²SCAN+U (U = 2.3 eV on Co)", "program": "dft", "known_error": "On oxides and halides with a U in our tests, it missed measured formation enthalpies by 0.03 eV per atom and volumes by 1% on average. Its competing phases and elements may have used any of our builds. Put on one zero, their energies agreed within 0.13 meV per atom in nine of ten, but about one magnetic run in fifty ended in another state."}, "notes": ["DFT took every step of the relaxation. No distortion of lower symmetry was looked for, except any that an order of spins or orbitals brings, so the crystal may be unstable against one.", "The hull is built from a list of measured and predicted phases of these elements, in the same method. Most of those were relaxed by a learned potential and then loosely by DFT, which in a few left the potential's cell as it was.", "The energies of the metals with a U, and of O₂, F₂ and Cl₂, each have a shift that is fitted to measured formation enthalpies.", "A label such as Co1 counts that element's sites, in the structure's order.", "The formation energy is relative to Co's fitted energy, black As (not its usual form) and O₂'s fitted energy.", "In our tests on oxides, the gap in r²SCAN with a U missed measured ones by 0.5 eV on average, and was about as often too wide as too narrow.", "r²SCAN+U can choose the wrong magnetic order, or give one to a crystal that really has none."], "caution": "Some of these results are doubtful; see the notes after them.", "structure": {"cell": {"a": 6.479, "b": 8.526, "c": 11.186, "beta": 90.78}, "sites": [["Co", "4e", 0.1091, 0.1687, 0.0554], ["Co", "4e", 0.2416, 0.6682, 0.6402], ["Co", "4e", 0.389, 0.0553, 0.6244], ["As", "4e", 0.1027, 0.0452, 0.3559], ["As", "4e", 0.3916, 0.5854, 0.3661], ["O", "4e", 0.0369, 0.2309, 0.3958], ["O", "4e", 0.076, 0.0961, 0.6172], ["O", "4e", 0.1374, 0.0398, 0.2064], ["O", "4e", 0.1989, 0.5699, 0.4698], ["O", "4e", 0.2953, 0.6417, 0.2322], ["O", "4e", 0.3253, 0.5024, 0.9289], ["O", "4e", 0.4279, 0.211, 0.0784], ["O", "4e", 0.4721, 0.095, 0.8264]], "relaxed_in": "r²SCAN+U (U = 2.3 eV on Co)", "before_relaxation": {"source": "a calculated one from the Materials Project", "space_group": "P2_1/c", "cell": {"a": 6.538, "b": 8.664, "c": 11.313, "beta": 91.02}, "sites": [["Co", "4e", 0.1091, 0.1695, 0.0549], ["Co", "4e", 0.2398, 0.666, 0.6414], ["Co", "4e", 0.3904, 0.0548, 0.6257], ["As", "4e", 0.1008, 0.046, 0.3556], ["As", "4e", 0.3935, 0.5875, 0.3659], ["O", "4e", 0.0359, 0.2334, 0.3961], ["O", "4e", 0.0792, 0.0957, 0.6166], ["O", "4e", 0.1329, 0.0404, 0.2043], ["O", "4e", 0.1994, 0.5708, 0.4705], ["O", "4e", 0.2961, 0.6433, 0.2302], ["O", "4e", 0.3271, 0.502, 0.9281], ["O", "4e", 0.4246, 0.2143, 0.0779], ["O", "4e", 0.4754, 0.0932, 0.8246]]}}, "values": {"formation_energy_eV_per_atom": -1.427, "energy_above_hull_meV_per_atom": 10, "band_gap_eV": 2.59, "gap_is_direct": false, "least_direct_gap_eV": 2.72, "density_g_per_cm3": 4.89, "volume_Å3_per_atom": 11.88, "magnetic_order": "antiferromagnetic", "kind_of_order_is_decided_in_this_method": true, "net_moment_μB_per_formula_unit": 0.0, "dimensions_of_bonding": 3, "is_polar": false, "nearest_neighbours_Å": {"As–O": 1.68, "Co–O": 1.95}, "neighbours": {"Co1 and Co3": "6 O at 2.00 to 2.34 Å", "Co2": "5 O at 1.95 to 2.10 Å", "As1 and As2": "4 O at 1.68 to 1.72 Å [AsO₄ tetrahedron, angles 98 to 117°]", "O1, O2, O3, O5 and O7": "1 As at 1.68 to 1.70 Å and 2 Co at 1.95 to 2.16 Å", "O4": "1 As at 1.72 Å and 3 Co (1 at 2.10, 1 at 2.18 and 1 at 2.33 Å)", "O6 and O8": "1 As at 1.69 to 1.70 Å and 2 Co (1 at 1.99 to 2.00 and 1 at 2.27 to 2.34 Å)"}, "shortest_distances_of_other_pairs_Å": {"Co–Co": 3.06}, "lowest_mixture_of_other_formulas": [{"formula": "Co7O2(AsO6)(AsO4)", "space_group": "Imma", "share_of_atoms": 0.538, "formation_energy_eV_per_atom": -1.394, "structure_is_from": "the Materials Project"}, {"formula": "CoAs2O6", "space_group": "P-31m", "share_of_atoms": 0.462, "formation_energy_eV_per_atom": -1.44, "structure_is_from": "the Materials Project"}], "energy_above_that_mixture_meV_per_atom": -12}, "measured": ["Measured: density 5.2 g/cm³ (single crystal, X-ray density, X-ray diffraction).", "Measured on Co3(AsO4)2 (phase not stated): formation enthalpy -1864.3 kJ/mol (298.15 K)."], "notes_on_the_results": {"notes": ["Through its 6 O, Co1 shares edges with 4 Co, and corners with 6 As. Through its 5 O, Co2 shares edges with 2 Co, and corners with 2 Co (Co–O–Co 114 to 115°) and 5 As. Through its 6 O, Co3 shares edges with 2 Co and 1 As, and corners with 2 Co (Co–O–Co 114 to 115°) and 4 As. Through its 4 O, As1 shares corners with 8 Co. Through its 4 O, As2 shares an edge with 1 Co, and corners with 7 Co.", "The crystal lies 10 meV per atom above another structure of this formula, one from the Materials Project in space group P2_1/c too but with its atoms arranged differently. That structure has a formation energy of −1.437 eV per atom and 11.2 Å³ per atom, and is listed with 52 atoms in its primitive cell. On its own mesh of k-points, that structure's gap is 2.6 eV in r²SCAN+U (a full calculation may find another magnetic order, and a gap that differs by about 1 eV).", "Occupations of the d shells' natural orbitals, out of 1 for each spin, with U = 2.3 eV on Co: Co1, majority 1.00 × 3, 0.99 × 2 and minority 1.00, 0.99, 0.12, 0.08, 0.03; Co2, majority 1.00 × 2, 0.99 × 3 and minority 0.99 × 2, 0.14, 0.08, 0.04; Co3, majority 1.00 × 3, 0.99 × 2 and minority 0.99 × 2, 0.12, 0.08, 0.04.", "The electrons with a U may settle in several states, and this is the lowest that a search found in this cell.", "The band gap is indirect, from the zone-boundary point k = (0.5, 0.5, 0) to Γ. The least direct gap lies at Γ. Here k is in the reciprocal axes of the conventional cell."]}, "run_times": {"relaxation_and_ground_state": ["The learned potential PET-OMat, first guess at the structure, which DFT may not use (52 atoms): 12 s on 4 vCPUs (AMD EPYC).", "r²SCAN+U single point, 162 runs: from 13 s (52 atoms, 18 k-points, light settings) to 4.8 min (52 atoms, 72 k-points, spin-polarised) on 16 vCPUs (AMD EPYC), summing to 2.5 h.", "r²SCAN+U search for the lowest filling of the orbitals, 2 runs (52 atoms, 4 k-points, spin-polarised, light settings): 7.5 to 8.6 min each on 16 vCPUs (AMD EPYC).", "r²SCAN+U search for the lowest filling of the orbitals, 2 runs (52 atoms, 4 k-points, spin-polarised, light settings): 2.9 to 3.1 min each on 4 vCPUs (AMD EPYC).", "r²SCAN+U relaxation, 3 runs (52 atoms, spin-polarised): from 52 s (18 k-points, 3 steps) to 83 s (18 k-points, 7 steps) on 16 vCPUs (AMD EPYC), summing to 3.4 min.", "r²SCAN+U single point with band energies, 3 runs (52 atoms, 72 k-points, spin-polarised): from 2.8 min (bands at 10 k-points) to 4.4 min (bands at 69 k-points) on 16 vCPUs (AMD EPYC), summing to 10 min.", "Together these used 48 vCPU-hours."]}}